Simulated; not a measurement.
{"material": "amorphous Hf₅₇Al₃₁Ti₆Zr₆ oxide", "nominal_atomic_percent": {"Al": 10.9, "Hf": 20.04, "O": 64.85, "Ti": 2.11, "Zr": 2.11}, "how_its_cells_were_made": "The learned potential PET-MAD-S 1.6 cooled 6 melts of about 100 atoms (starting temperature 4200 to 4400 K) at 92 to 98 K/ps, with its pressure corrected to DFT's, to 45% of their starting temperature, and then to 300 K in a few ps. VASP, in r²SCAN+rVV10 without spin, then relaxed each glass's atoms and volume at 0 K. Springs kept the hot anions from pairing. So fast a quench leaves more disorder than a real glass has, and the composition may really crystallise or unmix.", "cells": 6, "density": {"method": "The volume that VASP's r²SCAN+rVV10 gave after the learned potential's quench.", "known_error": "It was 4% from the measured density (root mean square) in 45 oxide glasses and dense films.", "g_per_cm3": 7.28}, "thermal_conductivity": {"method": "Calculated by the harmonic theory of Allen and Feldman, in r²SCAN+rVV10 without spin, by our plane-wave PAW DFT code. That relaxed each cell's atoms again at its volume, to 0.003 eV/Å, and found its force constants by perturbation theory, at 500 eV and Γ. They were interpolated to 4×4×4 wavevectors, with the long-ranged forces of the Born charges. A mode's diffusivity sums its couplings to the others by the heat flux, and we gave that sum's delta function a Gaussian's standard deviation of 1.2 to 1.3 meV, which is four spacings of the lower half of the modes. The modes have Bose–Einstein statistics, and the structure is frozen at every temperature. Anharmonicity, the long free paths of sound waves, any electrons' heat and a film's interfaces are left out.", "known_error": "It usually reads low, and it failed its check on films. For about 55 bulk oxide glasses at room temperature, it gave a median 0.8 of the measured value, and 0.65 to 1.1 for eight in ten. About a quarter of those were measured as diffusivities, which we multiplied by our own heat capacities. For 19 oxide and nitride films the median was 0.8 too, but that range was 0.5 to 1.6, and it predicted the changes between one laboratory's films no better than assuming none. In–Zn and In–Ga–Zn oxides read 0.45 to 0.75, and no oxide of Hf or Zr could be checked. Other temperatures are nearly unchecked, and the cold values can be much lower still, as Si₃N₄'s was at 100 K.", "numerical_tests": "In tests on three to fourteen oxide cells each, other k-points, a higher cutoff or HSE06 moved the value at 300 K by under 2%. Twice the atoms moved Al₂O₃'s by 2%, and SiO₂'s by −1 ± 8%. VASP's force constants, with our own sum, agreed within 3% in two cells.", "cautions": ["Some of these results are doubtful; see the notes after them."], "at_300_k_w_per_m_k": 0.862, "its_standard_error_over_the_cells": 0.02, "by_cell_at_300_k_w_per_m_k": {"1": 0.886, "2": 0.813, "3": 0.833, "4": 0.935, "5": 0.841, "6": 0.864}, "thermal_diffusivity_at_300_k_mm2_per_s": 0.341, "by_temperature_w_per_m_k": {"100 K": 0.382, "150 K": 0.553, "200 K": 0.687, "250 K": 0.788, "300 K": 0.862, "400 K": 0.957, "500 K": 1.01, "600 K": 1.05}, "notes_on_the_results": {"cautions": ["In cell 4, some interpolated modes away from Γ are imaginary, and are left out."]}}, "minimum_thermal_conductivity": {"method": "Cahill and Pohl's formula, for comparison, with the speeds of sound from Voigt's averages of VASP's r²SCAN+rVV10 elastic constants. For those a learned potential proposed how the ions follow a strain.", "known_error": "For about 75 oxides and nitrides, the value at 300 K was a median 1.0 times the measured one, and 0.7 to 1.6 for eight in ten. Such cells' Young's moduli average about a fifth under the measured ones, so the speeds are probably a tenth low.", "longitudinal_and_transverse_speeds_km_per_s": [5.22, 2.78], "at_300_k_w_per_m_k": 1.0, "at_high_temperature_w_per_m_k": 1.2}, "thermodynamics": {"method": "Our harmonic sums over the same r²SCAN+rVV10 modes of our DFT code, at constant volume.", "known_error": "They weren't checked against measurements. They leave out anharmonicity, expansion, the glass transition and the configurational entropy.", "heat_capacity_j_per_g_k": {"100 K": 0.133, "150 K": 0.206, "200 K": 0.266, "250 K": 0.312, "300 K": 0.347, "400 K": 0.393, "500 K": 0.42, "600 K": 0.436}, "vibrational_entropy_at_300_k_j_per_k_and_mole_of_atoms": 18.1, "zero_point_energy_mev_per_atom": 74.6}, "vibrations": {"method": "Our sums over the same harmonic r²SCAN+rVV10 modes and Allen–Feldman diffusivities of our DFT code, with the cells pooled. A participation ratio is 1 where all atoms share a mode's energy equally.", "known_error": "They weren't checked against measurements. In four cells of various glasses, VASP's wavenumbers agreed within about 5 cm⁻¹ (root mean square). So small a cell describes the lowest band poorly, and overstates a localised mode's participation ratio.", "columns": ["per cent of the modes", "their mean diffusivity in mm²/s", "per cent of the conductivity at 300 K", "their mean participation ratio at Γ", "per cent of the infrared intensity at Γ, by the Born charges of every cell"], "by_wavenumber_per_cm": {"0 to 50": [1.3, 0.967, 5.0, 0.15, 0.1], "50 to 100": [6.6, 0.482, 12.7, 0.19, 0.8], "100 to 150": [8.4, 0.366, 12.1, 0.23, 1.3], "150 to 200": [7.7, 0.327, 9.6, 0.32, 3.0], "200 to 250": [7.5, 0.31, 8.5, 0.4, 5.5], "250 to 300": [7.3, 0.325, 8.4, 0.41, 8.9], "300 to 350": [7.3, 0.329, 7.9, 0.41, 9.8], "350 to 400": [6.8, 0.325, 6.9, 0.39, 8.2], "400 to 450": [6.8, 0.318, 6.3, 0.39, 11.4], "450 to 500": [6.9, 0.304, 5.6, 0.36, 9.0], "500 to 550": [6.4, 0.289, 4.6, 0.34, 9.9], "550 to 600": [5.4, 0.279, 3.4, 0.31, 8.8], "600 to 650": [4.5, 0.285, 2.6, 0.29, 5.7], "650 to 700": [4.0, 0.29, 2.1, 0.27, 4.7], "700 to 750": [3.7, 0.284, 1.7, 0.26, 4.2], "750 to 800": [3.7, 0.238, 1.3, 0.22, 3.4], "800 to 850": [3.2, 0.213, 0.9, 0.16, 2.6], "850 to 900": [1.7, 0.172, 0.3, 0.09, 1.7], "900 to 950": [0.6, 0.158, 0.1, 0.06, 0.8], "950 to 1000": [0.2, 0.029, 0.0, 0.03, 0.2]}}, "dielectric_response": {"method": "Perturbation theory in r²SCAN+rVV10 by our DFT code, on a shifted 2×2×2 mesh, with the ions' part from the harmonic modes at Γ. One soft mode can dominate that part in a cell, so these are medians over every cell.", "known_error": "These weren't themselves checked against measurements. In 356 oxide cells both constants were a median 2% above those of a method in VASP, whose static constant erred by about 25% against measured oxides. That one was 1.6 to 1.8 times too high for five of nine films with much La or Zr, and only 0.4 to 0.6 of the four highest measured constants, those of Nb₂O₅, SrTa₂O₆, LaLuO₃ and a bismuth borate.", "electronic_dielectric_constant": 4.04, "static_dielectric_constant": 17.9, "mean_born_charges_e": {"Al": 2.99, "Hf": 4.91, "O": -2.34, "Ti": 4.56, "Zr": 4.99}}, "run_times": ["r²SCAN+rVV10 relaxation, perturbation theory with a field and Allen–Feldman sums in our DFT code, 6 runs (97 to 102 atoms): 641 to 802 s each on 16 vCPUs (AMD EPYC)."]}